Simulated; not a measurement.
{"formula": "Ba2PdGa3Al4", "space_group": "P-4m2", "property": "orbital make-up of the electronic states", "method": {"name": "r²SCAN, with Löwdin's projections of the states", "program": "our DFT code", "known_error": "In our tests on 61 crystals, our DFT code and VASP agreed within 0.05 eV on a centre and 1 point on a share nine times in ten, but another choice of orbitals often changes a share by 10 to 60% of itself, and typically moves a centre by 0.1 eV, or by 0.3 for an early metal's d and 0.7 for a metal's p."}, "notes": ["Our DFT code projects the states on free atoms' orbitals, made orthogonal by Löwdin's method, and our own script averages over energy, so counts and shares are approximate.", "A shell's centre is the mean energy of the middle 80% of its filled states, over all its element's atoms, and its marks are the means around their 10% and 90% points. Its count includes its share of the bonds, so a formally empty shell has one too.", "Energies are from the Fermi level, and states are counted down to −12 eV, or −17 for Ba 5p, Ga 4s, Ga 4p and Al 3p. A shell may have gaps between its marks, so its centre is a mean and needn't be a level. Weight in a distant band can pull a mark far out, and the centre too.", "Densities of states are of both spins, and are converged to about 5%, except beside narrow peaks and in dips. Those at the Fermi level are averaged over about 0.1 eV, so beside a steep edge they take in its tail.", "The rest of the states lies in shells that aren't named, such as most elements' outer s, or in no orbital, as between the atoms. Most metals' empty p shells aren't projected on, so their neighbours' counts and shares take in part of that weight.", "The empty d shell of Ba is projected on for the shares, and not for the counts.", "The d shell of Ba is wide enough to take in part of the neighbours' states, so its weight at the Fermi level can be too high.", "These states are calculated without spin–orbit coupling, which would split Ba 5p."], "structure": {"cell": {"a": 4.51, "c": 10.982}, "sites": [["Ba", "2g", 0, 0.5, 0.2472], ["Pd", "1a", 0, 0, 0], ["Ga", "1b", 0.5, 0.5, 0], ["Ga", "2g", 0, 0.5, 0.6348], ["Al", "1c", 0.5, 0.5, 0.5], ["Al", "1d", 0, 0, 0.5], ["Al", "2g", 0, 0.5, 0.8849]], "relaxed_in": "r²SCAN", "starting_structure": "a calculated one from the Alexandria database"}, "values": {"filled_shells": {"Ba 5p": {"electrons_per_atom": 5.9, "centre_eV": -13.4, "lower_mark_eV": -13.6, "upper_mark_eV": -11.9}, "Pd 4d": {"electrons_per_atom": 9.4, "centre_eV": -3.22, "lower_mark_eV": -4.3, "upper_mark_eV": -1.9}, "Ga 4s": {"electrons_per_atom": 1.1, "centre_eV": -6.5, "lower_mark_eV": -8.7, "upper_mark_eV": -2.5}, "Ga 4p": {"electrons_per_atom": 2.6, "centre_eV": -2.74, "lower_mark_eV": -6.9, "upper_mark_eV": -0.6}, "Al 3p": {"electrons_per_atom": 2.2, "centre_eV": -3.12, "lower_mark_eV": -8.4, "upper_mark_eV": -0.5}}, "states_at_the_fermi_level_per_eV_per_atom": 0.46, "mean_states_per_eV_per_atom_in_ranges_from_the_fermi_level": {"−1.5 to 0 eV": 0.44, "−0.3 to 0 eV": 0.44, "0 to 0.3 eV": 0.38, "0 to 1.5 eV": 0.32}, "shares_at_the_fermi_level_percent": {"Al 3p": 37, "Ba 5d": 24, "Ga 4p": 18, "Pd 4d": 6, "Ga 4s": 2, "the rest": 13}, "states_at_the_fermi_level_per_eV_per_atom_of_its_element": {"Ba 5d": 0.57, "Pd 4d": 0.26, "Ga 4s": 0.031, "Ga 4p": 0.28, "Al 3p": 0.43}}, "ground_state": {"method": "r²SCAN", "program": "our DFT code", "energy_above_hull_meV_per_atom": 67, "magnetic_order": "none"}, "notes_on_the_results": {"notes": ["Within 1.5 eV of the Fermi level the density of states, per eV and atom and averaged over about 0.1 eV, is highest (0.62) at the lower end of that range. Within 1.5 eV of the Fermi level it is lowest (0.14) at +1.05 eV."]}, "run_times": {"this_property": ["Our DFT code, r²SCAN single point with density of states, 2 runs (10 atoms, 256 k-points, 1,350-point k-mesh for the density of states): 19 to 25 s each on 16 vCPUs (AMD EPYC).", "Of these, the runs added for the analysis of the shells (methods run: r²SCAN) used 6.7 vCPU-minutes.", "Of these, the runs added for the analysis of the Fermi level (methods run: r²SCAN) used 5.1 vCPU-minutes.", "A calculation may also rest on runs that weren't added for it."]}}